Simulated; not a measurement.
{"title": "FNO breaking the Si–N back bond of (*N)₂SiF₂, on β-Si₃N₄(0001) with 6.0 F and 6.0 NH per nm² (after 1 HF)", "sort": "cleavage of a back bond", "process": "chemical etching, by neutral molecules or atoms in a vacuum, with no ions, light or solvent", "equation": "(*N)₂SiF₂ + FNO(g) → (*N)SiF₃ + *N(NO)", "notation": "A star marks an atom that is bound to the rest of the solid, a dot a dangling bond, and (g) one molecule or atom in the gas.", "surface": "β-Si₃N₄(0001) with 6.0 F and 6.0 NH per nm². The surface had already been through (*N)₂(*NH)SiF + HF(g) → (*N)₂SiF₂···*NH₂. Each earlier step gave the lowest such product that a search found, whatever its barrier. The reacting atom also has a dative bond to *NH₂, which the step's equation leaves out.", "molecules": ["FNO, nitrosyl fluoride"], "series": [{"series": "A molecule breaks one of a surface atom's bonds (the proton's relay: none; the surface: β-Si₃N₄(0001) with 6.0 F and 6.0 NH per nm²; the site: 1; the bond: to *N (a back bond); the atom's end groups: F₂; the atom's bonds to the solid: 2; the earlier steps: 1 × HF)", "what_changes": "the etchant", "here": "FNO"}, {"series": "A molecule breaks one of a surface atom's bonds (the etchant: FNO; the proton's relay: none; the atom's end groups: F₂; the atom's bonds to the solid: 2; the earlier steps: 1 × HF; the kind of bond: one to the solid)", "what_changes": "the surface and its site", "here": "β-Si₃N₄(0001) with 6.0 F and 6.0 NH per nm²; site 1; (*N)₂SiF₂; bond to *N (a back bond)"}, {"series": "A molecule breaks one of a surface atom's bonds (the etchant: FNO; the proton's relay: none; the surface: β-Si₃N₄(0001) with 6.0 F and 6.0 NH per nm²; the site: 1; the atom's end groups at first: F; the kind of bond: one to the solid; the earlier steps' gas: HF)", "what_changes": "the number of earlier steps on that atom", "here": "1, (*N)₂SiF₂, bond to *N (a back bond)"}], "method": {"slab": "The slab was cut from the bulk crystal, with five atomic planes. Its lowest layers are held at the bulk's places, and their cut bonds are capped with H. Its top was annealed with the learned potential PET-MAD-S 1.6, and r²SCAN+rVV10 then chose among several forms. For this record DFT relaxed all but the 60 held atoms of the slab's 143 (Si₄₅N₆₀H₂₈F₁₀), in a periodic cell of 13.16 by 13.16 Å at 120° (1.50 nm²) that is 25 Å high. The cell's sides and the held atoms' places were set beforehand, with our DFT code, another plane-wave PAW code.", "dft": "Plane-wave PAW DFT in VASP 6.6.1, with a cutoff of 500 eV, the Γ point alone, Gaussian smearing of 0.01 eV and a dipole correction. Each gas is one molecule in a box, at the same cutoff. The PAW datasets are VASP's F_GW_new, H_GW, N_GW_new, O_GW_new and Si, whose projectors are applied in real space on slabs. Structures were converged on r²SCAN+rVV10's own forces, to 0.03 eV/Å unless a doubt says otherwise, by our optimiser, in which a learned potential only chooses the next point. Each energy is then a single point from a fresh start, with its total moment held at a whole number. Where a closed shell on a slab had orbitals that polarise easily, or a narrow gap, a start with opposed moments was tried too, and a triplet if that won, if the gap was narrow or, in r²SCAN+rVV10, if one atom had filled and empty levels close together. A molecule with a small gap was tried at other total moments. Other methods began from r²SCAN+rVV10's moments, and on a slab kept an open shell's total. The lowest state is given, and that search can miss a lower one. The values in HSE06-D3(BJ), rev-vdW-DF2 and RPBE are such single points on r²SCAN+rVV10's structures, and not those methods' own minima or saddles. RPBE has no dispersion term, so can put a state that dispersion binds, as it does a large adsorbed molecule, far too high. Short launches in RPBE start each run, seed its spins, and print the charges of r²SCAN+rVV10's orbitals, which they then hold still. Their energies and forces, of which VASP can warn, aren't used. HSE06's exact exchange is on VASP's coarser grid (PRECFOCK = Fast), which by an estimate puts about 1% of such cases off by 0.02 to 0.05 eV, or over 10% of a small value.", "search": "Paths were searched with the potential PET-MAD (PET-MAD-S 1.6, learned from r²SCAN without spin), with D3(BJ) added. From 2 choices of reacting atoms it relaxed 100 poses with the bonds half made, tried to climb from 6 of them to saddles, and drove the bonds from 10 other starts, and found 6 paths, repeats included. 3 of the lowest paths were then tried in DFT. The record gives one that runs downhill from the gas if there is one, and otherwise the lowest, preferring those without side reactions. Each saddle has a negative curvature in DFT, and was followed down on both sides. A lower path, or another reaction altogether, may exist. Any barrier between the gas and the path's start wasn't searched for in DFT. Beside those counts, a second search from 26 new starts, with another learned potential, offered DFT two further paths. The path that is given came from it. Paths that begin after some other reaction were refused. That was so for 6 of the first search's tries, so another reaction may come first. The lowest product was also sought by a second search, from new starts.", "zero_point_terms": "They are harmonic, from the vibrations of 13 atoms at and around the reacting bonds, with all the others held. DFT's are from central differences of 0.03 Å, which soften the turning of an X–H, so that a free H₂'s or HF's reads up to about 200i cm⁻¹. "}, "known_errors": ["Where 17 saddles from the same search were set against experiments, mostly for small molecules on silicon and metals, r²SCAN+rVV10's energy from the gas was off by 0.38 eV on average (70% of their mean size), and too low in 16. Against seven measured activation energies of eliminations from silanes, halodisilanes and germanes in the gas, r²SCAN+rVV10 with zero-point terms was off by 0.18 eV on average (8%), and missed our mark on the changes between like reactions (0.28 eV off, or about 100% of their mean size). On those molecules ωB97M-V (7%) and CCSD(T) (5%) met our marks. The highest step of one atom's removal didn't predict the measured activation energies of eight whole etches of Si and SiO₂, and missed our mark. Three of those, all by halogens or their atoms, had a stage for which no path to a stable product was found, and the other five were off by 0.8 eV on average (about 80%). These checks, and any counts of repeated searches, are from calculations in our DFT code, another code. The quickest 26 of 28 steps that were searched afresh in both codes had the same sort of outcome, though in one a search found only a part of the path. Their r²SCAN+rVV10 barriers and other energies differed by a mean 0.018 eV (under 2%), and by at most 0.05 eV but for two reaction energies (0.13 and 0.28 eV), whose searches probably found different products. The other 2 weren't compared.", "In a random 44 steps with a whole barrier, a harder search from another seed moved that by a mean 0.04 eV (3%), and lowered no highest saddle by over 0.05 eV, but in two it found only a barrier 0.3 or 0.5 eV (5 or 48%) higher. Of eight with a partial or stray path, it lowered one by 1.05 eV (75% of those barriers' mean). Of 11 with no barrier, it gave a saddle in one. ", "Energies are electronic ones, extrapolated to no smearing, with no zero-point, thermal or entropy terms and no spin–orbit coupling. They hold for this slab and coverage, and the slab's size wasn't varied for this case.", "A surface that earlier steps prepared may not be in its lowest form. "], "doubts": ["In this step both of the molecule's halves form new bonds. A step in which one atom is taken and the rest escapes as a radical wasn't searched, and may be easier."], "reacting_bonds": {"mechanism_searched": "The reacting Si atom gains F, and the N atom from which it parts gains NO.", "site_and_mechanism": "directly", "bonds_to_form": ["Si85–F144", "N94–N145"], "bonds_to_break": ["F144–N145", "Si85–N94"]}, "outcome": "Two saddles were found on the path.", "values": [{"quantity": "barrier", "definition": "The energy of saddle 2 less that of the adsorbed complex. It's the path's largest rise from a minimum to a later saddle. The path itself starts 0.12 eV above the latter, and no barrier between those two was calculated.", "eV": {"r²SCAN+rVV10": 0.45, "HSE06-D3(BJ)": 0.63, "rev-vdW-DF2": 0.64, "RPBE": 1.21}, "agreement": "The slab's 3 methods with dispersion span 0.19 eV, or 42% of r²SCAN+rVV10's value.", "zero_point_term_to_add_eV": {"r²SCAN+rVV10": 0.01}}, {"quantity": "saddle's energy from the gas", "definition": "The energy of saddle 2 less that of the reactants apart. It's negative where the saddle lies below the gas's level.", "eV": {"r²SCAN+rVV10": 0.1, "HSE06-D3(BJ)": 0.39, "rev-vdW-DF2": 0.36, "RPBE": 1.23}, "agreement": "The slab's 3 methods with dispersion agree on the sign, and span 0.29 eV. RPBE, without dispersion, has the same sign as r²SCAN+rVV10.", "zero_point_term_to_add_eV": {"r²SCAN+rVV10": 0.03}}, {"quantity": "reverse barrier", "definition": "The energy of saddle 1 less that of intermediate 1. It's the largest such rise on the way back from the path's end. Each method takes its own largest such value, among the sound states that it calculated, so in HSE06-D3(BJ) and RPBE it's from the path's end to saddle 2.", "eV": {"r²SCAN+rVV10": 0.12, "HSE06-D3(BJ)": 0.13, "rev-vdW-DF2": 0.08, "RPBE": -0.07}, "agreement": "The slab's 3 methods with dispersion span 0.05 eV, or 42% of r²SCAN+rVV10's value. RPBE, without dispersion, has the opposite sign to r²SCAN+rVV10.", "zero_point_term_to_add_eV": {"r²SCAN+rVV10": -0.02}}, {"quantity": "largest rise", "definition": "Each method's own largest rise from one state to a later one, between the reactants and the products, among the states that it calculated. In r²SCAN+rVV10 it's from the adsorbed complex to saddle 2.", "eV": {"r²SCAN+rVV10": 0.45, "HSE06-D3(BJ)": 0.63, "rev-vdW-DF2": 0.65, "RPBE": 1.3}, "agreement": "The slab's 3 methods with dispersion span 0.20 eV, or 44% of r²SCAN+rVV10's value.", "zero_point_term_to_add_eV": {"r²SCAN+rVV10": 0.01}}, {"quantity": "adsorption energy", "definition": "The energy of the adsorbed complex less that of the reactants apart. It's negative where the gas binds, before it reacts. Only places near the reacting sites were searched.", "eV": {"r²SCAN+rVV10": -0.34, "HSE06-D3(BJ)": -0.24, "rev-vdW-DF2": -0.28, "RPBE": 0.01}, "agreement": "The slab's 3 methods with dispersion agree on the sign, and span 0.10 eV, or 29% of r²SCAN+rVV10's value.", "zero_point_term_to_add_eV": {"r²SCAN+rVV10": 0.02}}, {"quantity": "reaction energy", "definition": "The energy of the path's end less that of the reactants apart. It's negative where the step releases energy. The product is the minimum in which this path ends, and may not be the lowest.", "eV": {"r²SCAN+rVV10": 0.09, "HSE06-D3(BJ)": 0.26, "rev-vdW-DF2": 0.37, "RPBE": 1.3}, "agreement": "The slab's 3 methods with dispersion agree on the sign, and span 0.28 eV. RPBE, without dispersion, has the same sign as r²SCAN+rVV10.", "zero_point_term_to_add_eV": {"r²SCAN+rVV10": 0.05}}, {"quantity": "reaction energy to the lowest product found", "definition": "The same equation's energy, to the lowest product of a separate search over sites and conformers, which a learned potential proposed and DFT relaxed. No path to that product was calculated. This case's series take this value. Its route or site: directly. In it N79 is bonded to N145, Si43 and Si67; Si85 is bonded to F144, F142, F133 and N94; F144 is bonded to Si85; N145 is bonded to O146 and N79. The lowest product also has Si85–N99 parted, which its energy includes.", "eV": {"r²SCAN+rVV10": -0.83, "HSE06-D3(BJ)": -0.72, "rev-vdW-DF2": -0.56, "RPBE": -0.08}, "agreement": "The slab's 3 methods with dispersion agree on the sign, and span 0.27 eV, or 33% of r²SCAN+rVV10's value. RPBE, without dispersion, has the same sign as r²SCAN+rVV10."}], "rate_constants": {"about": "log₁₀ of rates in s⁻¹ over one saddle at one site, by harmonic transition-state theory. Each takes its method's energies, and r²SCAN+rVV10's quantum vibrations of the atoms that the zero-point terms cover, with those under 50 cm⁻¹ raised to that. The spread is that of the methods with dispersion. It isn't the whole error, since tunnelling, other paths, anharmonic motion and the other atoms' entropy are left out. None is given where a barrier is too low for the theory, or from a molecule that the method binds by under 3kT. They haven't been checked against measurements, and aren't rates of growth or etching.", "tables": [{"of": "From the gas over saddle 2. It's for a free site and an ideal gas at 1 Torr, and holds while adsorbed molecules mostly desorb again. None is given where they would mostly fill the site.", "rates": [{"celsius": 25, "log10_per_second": {"r²SCAN+rVV10": -2.0, "HSE06-D3(BJ)": -6.9, "rev-vdW-DF2": -6.2, "RPBE": -21.0}, "spread_in_decades": 4.9}, {"celsius": 250, "log10_per_second": {"r²SCAN+rVV10": -0.9, "HSE06-D3(BJ)": -3.6, "rev-vdW-DF2": -3.3, "RPBE": -11.7}, "spread_in_decades": 2.7}, {"celsius": 600, "log10_per_second": {"r²SCAN+rVV10": -0.1, "HSE06-D3(BJ)": -1.7, "rev-vdW-DF2": -1.5, "RPBE": -6.5}, "spread_in_decades": 1.6}]}, {"of": "From the adsorbed complex over saddle 2. The molecule can desorb instead, so this doesn't rank gases by how readily they react.", "rates": [{"celsius": 25, "log10_per_second": {"r²SCAN+rVV10": 3.2, "HSE06-D3(BJ)": 0.2, "rev-vdW-DF2": 0.0, "RPBE": null}, "spread_in_decades": 3.2}, {"celsius": 250, "log10_per_second": {"r²SCAN+rVV10": 6.3, "HSE06-D3(BJ)": 4.6, "rev-vdW-DF2": 4.5, "RPBE": null}, "spread_in_decades": 1.8}, {"celsius": 600, "log10_per_second": {"r²SCAN+rVV10": 8.0, "HSE06-D3(BJ)": null, "rev-vdW-DF2": 6.9, "RPBE": null}}]}, {"of": "Backwards from intermediate 1 over saddle 1.", "rates": [{"celsius": 25, "log10_per_second": {"r²SCAN+rVV10": 11.4, "HSE06-D3(BJ)": null, "rev-vdW-DF2": null, "RPBE": null}}]}]}, "states": {"about": "All of these are r²SCAN+rVV10's, unless a key names another method. An atom's number is its place in the cell, and a bonded neighbour is any atom within about 1.3 times the sum of the covalent radii, which at a saddle can be a mere contact. Energies count from the surface before the step, with any arriving gas far away. An imaginary wavenumber is from DFT's curvature along a direction that the optimiser's model gave, so its size is roughly a lower limit. Stiff vibrations are the harmonic ones above 1300 cm⁻¹, of the atoms around the reacting bonds alone. A slab's gap and edges are those of the whole thin slab at its k-points, surface states and underside included, so they aren't the material's own. Where a molecule has no bound empty level, its LUMO is a state of its box. The dipole is the whole cell's, and is positive where its positive end is on top. Bader's charges are from VASP's smooth valence density, in basins that critic2 found, and in tests lay up to 0.23 e from those of our DFT code (about 6% of Si's, and 10% of H's). ", "in_order": [{"state": "the surface before the step", "is": "a minimum", "lengths_Å": {"Si85–N94": 1.74}, "stiff_vibrations_per_cm": [1582, 3388, 3413], "bonded_neighbours_Å": {"Si85": "F133 1.65, F142 1.66, N94 1.74, N79 1.82, N99 1.96", "N94": "Si91 1.71, Si88 1.72, Si85 1.74"}, "bader_charges_e": {"Si85": 3.18, "N94": -2.31}, "gap_eV": {"r²SCAN+rVV10": 4.61, "HSE06-D3(BJ)": 5.0}, "band_edges_from_the_vacuum_eV": {"r²SCAN+rVV10": {"highest_filled": -6.47, "lowest_empty": -1.86}, "HSE06-D3(BJ)": {"highest_filled": -7.13, "lowest_empty": -2.13}}, "dipole_e_Å": -1.12}, {"state": "the arriving gas", "is": "a molecule of NOF", "lengths_Å": {"F144–N145": 1.54}, "stiff_vibrations_per_cm": [1976], "bonded_neighbours_Å": {"F144": "N145 1.54", "N145": "O146 1.13, F144 1.54"}, "bader_charges_e": {"F144": -0.39, "N145": 0.9}, "homo_lumo_gap_eV": {"r²SCAN+rVV10": 4.02, "HSE06-D3(BJ)": 5.59}}, {"state": "the adsorbed complex", "is": "a minimum off the path, the lowest that was found with the gas whole, which may lie at another site", "energy_eV": -0.34, "lengths_Å": {"F144–N145": 1.59, "F144–H127": 2.02, "N145–F142": 2.68}, "stiff_vibrations_per_cm": [1579, 2033, 3387, 3411], "bonded_neighbours_Å": {"H127": "N103 1.02", "F142": "Si85 1.67", "F144": "N145 1.59", "N145": "O146 1.12, F144 1.59"}, "bader_charges_e": {"H127": 0.52, "F142": -0.85, "F144": -0.43, "N145": 0.95, "sum over the atoms from the gas": 0.0}, "gap_eV": {"r²SCAN+rVV10": 1.68, "HSE06-D3(BJ)": 3.05}, "dipole_e_Å": -0.89}, {"state": "the path's start", "is": "a minimum", "energy_eV": -0.22, "lengths_Å": {"Si85–F144": 2.68, "N94–N145": 2.85, "F144–N145": 1.63, "Si85–N94": 1.83}}, {"state": "saddle 1", "is": "a saddle", "energy_eV": -0.21, "lengths_Å": {"Si85–F144": 2.32, "N94–N145": 2.61, "F144–N145": 1.72, "Si85–N94": 1.85}, "angles_deg": {"N145–F144–Si85": 103, "N94–Si85–F144": 82, "F144–N145–N94": 76, "Si85–N94–N145": 89}, "stiff_vibrations_per_cm": [1611, 2054, 3339, 3459], "bonded_neighbours_Å": {"Si85": "F133 1.65, F142 1.67, N79 1.80, N94 1.85, N99 1.91", "N94": "Si91 1.72, Si88 1.74, Si85 1.85", "F144": "N145 1.72", "N145": "O146 1.12, F144 1.72"}, "bader_charges_e": {"Si85": 3.19, "N94": -2.21, "F144": -0.53, "N145": 0.94, "sum over the atoms from the gas": -0.1}, "gap_eV": {"r²SCAN+rVV10": 1.29, "HSE06-D3(BJ)": 2.39}, "dipole_e_Å": -0.81}, {"state": "intermediate 1", "is": "a minimum", "energy_eV": -0.33, "lengths_Å": {"Si85–F144": 1.8, "N94–N145": 2.29, "F144–N145": 1.97, "Si85–N94": 1.95}, "stiff_vibrations_per_cm": [1608, 2080, 3334, 3475], "bonded_neighbours_Å": {"Si85": "F133 1.67, F142 1.67, F144 1.80, N79 1.88, N99 1.91, N94 1.95", "N94": "Si91 1.75, Si88 1.75, Si85 1.95", "F144": "Si85 1.80", "N145": "O146 1.11"}, "bader_charges_e": {"Si85": 3.22, "N94": -2.04, "F144": -0.72, "N145": 0.91, "sum over the atoms from the gas": -0.31}, "gap_eV": {"r²SCAN+rVV10": 1.25, "HSE06-D3(BJ)": 2.18}, "dipole_e_Å": -0.72}, {"state": "saddle 2", "is": "a saddle", "energy_eV": 0.1, "lengths_Å": {"Si85–F144": 1.67, "N94–N145": 1.74, "F144–N145": 2.36, "Si85–N94": 2.77}, "angles_deg": {"N145–F144–Si85": 105, "N94–Si85–F144": 75, "F144–N145–N94": 86, "Si85–N94–N145": 88}, "stiff_vibrations_per_cm": [1508, 1880, 3413, 3498], "bonded_neighbours_Å": {"Si85": "F142 1.61, F133 1.64, F144 1.67, N99 1.85, N79 1.85", "N94": "N145 1.74, Si91 1.74, Si88 1.75", "F144": "Si85 1.67", "N145": "O146 1.14, N94 1.74"}, "bader_charges_e": {"Si85": 3.22, "N94": -1.72, "F144": -0.83, "N145": 0.72, "sum over the atoms from the gas": -0.65}, "gap_eV": {"r²SCAN+rVV10": 2.17, "HSE06-D3(BJ)": 3.48}, "dipole_e_Å": -1.11}, {"state": "the path's end", "is": "a minimum", "energy_eV": 0.09, "lengths_Å": {"Si85–F144": 1.65, "N94–N145": 1.49, "F144–N145": 2.49, "Si85–N94": 2.97}, "stiff_vibrations_per_cm": [1564, 1666, 3345, 3443], "bonded_neighbours_Å": {"Si85": "F142 1.60, F133 1.64, F144 1.65, N99 1.85, N79 1.86", "N94": "N145 1.49, Si91 1.76, Si88 1.78", "F144": "Si85 1.65", "N145": "O146 1.18, N94 1.49"}, "bader_charges_e": {"Si85": 3.23, "N94": -1.54, "F144": -0.84, "N145": 0.53, "sum over the atoms from the gas": -0.85}, "gap_eV": {"r²SCAN+rVV10": 2.99, "HSE06-D3(BJ)": 4.36}, "dipole_e_Å": -1.39}]}, "structures": {"about": "Positions in Å of the reacting groups and the atoms that hold them, with the vacuum along +z. The minima and saddles are r²SCAN+rVV10's. The slab is periodic in its plane, so two bonded atoms may be printed a cell apart.", "the path's start": "N79 1.92 1.35 11.60; Si85 1.53 1.98 13.22; Si88 3.83 3.99 12.97; Si91 1.18 5.11 12.96; N94 2.13 3.70 13.17; N99 -0.28 2.57 13.02; F133 2.78 1.52 14.21; F142 0.70 0.69 13.90; F144 0.72 2.80 15.64; N145 1.97 3.78 16.01; O146 2.75 3.19 16.56", "saddle 1": "N79 1.91 1.36 11.62; Si85 1.50 1.96 13.26; Si88 3.84 3.99 12.96; Si91 1.18 5.11 12.96; N94 2.14 3.70 13.18; N99 -0.29 2.57 13.02; F133 2.78 1.45 14.18; F142 0.67 0.64 13.85; F144 0.82 2.67 15.37; N145 2.05 3.80 15.79; O146 2.85 3.25 16.34", "saddle 2": "N79 1.83 1.29 11.65; Si85 1.18 1.44 13.39; Si88 3.94 4.05 13.00; Si91 1.20 5.31 13.06; N94 2.26 4.00 13.48; N99 -0.23 2.52 12.88; F133 2.64 1.04 14.02; F142 0.24 0.14 13.50; F144 0.80 2.02 14.91; N145 2.20 3.89 15.21; O146 3.09 3.32 15.66", "the path's end": "N79 1.82 1.26 11.64; Si85 1.13 1.35 13.36; Si88 3.97 4.07 13.03; Si91 1.16 5.37 13.08; N94 2.27 4.08 13.55; N99 -0.16 2.56 12.83; F133 2.61 1.02 13.99; F142 0.16 0.07 13.36; F144 0.70 1.84 14.88; N145 2.16 3.85 15.02; O146 3.10 3.29 15.48"}, "notes_on_the_results": {"doubts": ["The crystal's own narrow channels run straight through the slab, to its held back. Its lowest empty level lies at its back."]}, "run_times": ["search for the lowest product with the learned potential PET-MAD and D3(BJ), 5 runs (143 to 146 atoms): 277 to 902 s each on 16 vCPUs (AMD EPYC).", "r²SCAN+rVV10 relaxation in VASP, with the learned potential PET-MAD choosing the steps (141 atoms): 564 s on 16 vCPUs (AMD EPYC).", "r²SCAN+rVV10 single point in VASP, after a rough start in RPBE, 15 runs (141 to 146 atoms): 268 to 1,317 s each on 32 vCPUs (AMD EPYC, Intel Xeon).", "r²SCAN+rVV10 relaxation of a molecule in VASP, with the learned potential PET-MAD choosing the steps, 2 runs (2 to 3 atoms): 112 to 715 s each on 8 vCPUs (AMD EPYC).", "r²SCAN+rVV10 single point of a molecule in VASP, after a rough start in RPBE, 2 runs (2 to 3 atoms): 94 to 135 s each on 8 vCPUs (AMD EPYC).", "r²SCAN+rVV10 relaxation in VASP, with the learned potential PET-MAD choosing the steps, 9 runs (143 to 146 atoms): 288 to 1,326 s each on 32 vCPUs (AMD EPYC, Intel Xeon).", "relaxations with the learned potential PET-MAD and D3(BJ) (143 atoms): 330 s on 8 vCPUs (Intel Xeon).", "search for the step's paths with the learned potential PET-MAD and D3(BJ) (146 atoms): 4,446 s on 16 vCPUs (AMD EPYC).", "starts for a second search with the learned potential PET-MAD and D3(BJ) (146 atoms): 704 s on 8 vCPUs (AMD EPYC).", "searches for saddles and their ends with a learned potential, and not DFT (146 atoms): 148 s on one shared H100.", "single points on a second search's paths with the learned potential PET-MAD and D3(BJ) (146 atoms): 191 s on 4 vCPUs (Intel Xeon).", "r²SCAN+rVV10 search for saddles and their ends in VASP, with the learned potential PET-MAD choosing the steps (146 atoms): 14,184 s on 32 vCPUs (Intel Xeon).", "first guesses at the step's saddles with the learned potential PET-MAD and D3(BJ) (146 atoms): 493 s on 16 vCPUs (AMD EPYC).", "relaxations with a learned potential, and not DFT (146 atoms): 23 s on one shared H100.", "checks of the proposed structures with the learned potential PET-MAD and D3(BJ) (146 atoms): 27 s on 8 vCPUs (AMD EPYC).", "rev-vdW-DF2 single point in VASP, after a rough start in RPBE, 7 runs (143 to 146 atoms): 199 to 1,240 s each on 16 vCPUs (AMD EPYC, Intel Xeon).", "RPBE single point in VASP, after a rough start in RPBE, 7 runs (143 to 146 atoms): 223 to 643 s each on 16 vCPUs (AMD EPYC, Intel Xeon).", "HSE06-D3(BJ) single point in VASP, after a rough start in RPBE, 7 runs (143 to 146 atoms): 558 to 6,062 s each on 32 vCPUs (AMD EPYC, Intel Xeon).", "rev-vdW-DF2 single point of a molecule in VASP, after a rough start in RPBE (3 atoms): 81 s on 8 vCPUs (AMD EPYC).", "RPBE single point of a molecule in VASP, after a rough start in RPBE (3 atoms): 50 s on 8 vCPUs (AMD EPYC).", "HSE06-D3(BJ) single point of a molecule in VASP, after a rough start in RPBE (3 atoms): 27 s on 8 vCPUs (AMD EPYC).", "r²SCAN+rVV10 force constants by finite differences in VASP, 6 runs (143 to 146 atoms): 5,274 to 7,059 s each on 32 vCPUs (AMD EPYC, Intel Xeon).", "r²SCAN+rVV10 force constants by finite differences in VASP (3 atoms): 434 s on 8 vCPUs (AMD EPYC)."]}